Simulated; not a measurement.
{"compound": "Ru(GeCl3)2(CO)4", "formula": "C4Cl6Ge2O4Ru", "g_per_mol": 571.1, "ligands_with_charges_guessed_from_their_bond_lengths": {"GeCl3": "[Cl][Ge-]([Cl])[Cl], bound by 1 Ge", "CO": "[C-]#[O+], bound by 1 C"}, "crystal": "The start is a measured structure (Ball and Bennett, 1972, Inorganic Chemistry 11 1806; COD 4343637). As it's used here, it's in P2_1/c and is made of molecules, with 2 C4Cl6Ge2O4Ru in a primitive cell.", "method": "Plane-wave PAW DFT in VASP 6.6.1, at 520 eV, without spin–orbit coupling. rev-vdW-DF2 relaxed the crystal, with its cell and in its starting symmetry unless a mode at Γ proved clearly unstable, and the free molecule. r²SCAN-D4, r²SCAN+rVV10 and, in all but the dearest crystals, PBE0-D4 are single points on those structures. The compound is taken to stay this crystal and to evaporate whole: melting, other crystal forms, the loss of a ligand and decomposition weren't calculated, so a value doesn't show that it can be sublimed. Each molecule is in a cube that keeps it over 9 Å from its images, with a dipole correction. The crystal's k-mesh is 2×2×2 for its energies, in a primitive cell of 8.3×9.0×10.1 Å. PBE0's exact exchange is cut off at 7 Å in both phases. No larger or smaller molecule was tried in the vapour. Every method shares rev-vdW-DF2's harmonic vibrations. The crystal has no thermal expansion or disorder, which overstates the entropy of sublimation and the pressure. The gas is ideal, with one conformer and any mirror image. Above its melting point the real pressure is the liquid's, which is lower. The vibrations come from finite differences, of 0.007 Å in the gas and 0.007 Å in the crystal, in a cell of 68 atoms at one k-point, with Phonopy and no dipole–dipole correction. Imaginary modes count as real, and none as under 8 cm⁻¹. By our own approximation, each group that can turn has a weak further spring, so that its entropy tends to a free rotor's and doesn't grow without limit.", "known_errors": ["In a check against measurements, rev-vdW-DF2 met our marks for enthalpies and temperatures, but missed our mark for changes between like compounds. They're mostly halides, carbonyls, cyclopentadienyls and β-diketonates, with no amide or alkoxide. Some vibrations, single points and gases' shapes were redone after its first scores.", "On 69 measured crystals the enthalpy's mean error was 13% in rev-vdW-DF2, 13% in r²SCAN-D4, 19% in r²SCAN+rVV10 and 11% in PBE0-D4, with biases of +8%, +3%, +17% and +3%. Part of that is the measurements', as two of one compound differ by 13% on average, in the 39 that have several. In rev-vdW-DF2 the change between 92 like pairs was off by 14 kJ/mol (81% of its mean size), with the right sign in 40 of the 53 changes of 10 kJ/mol or more.", "On 29, the kelvins at which a measured pressure is reached were off by 8%, 12%, 8% and 12%, in that order of methods, and the pressures by a mean 1.0, 1.6, 1.0 and 1.7 powers of ten. For the 16 metal-organics, hypothetical packings included, log10 of the calculated pressure over the measured one averaged +1.2, +1.9, +0.1 and +2.4, and 9 M(acac)3's entropies of sublimation were 12 to 20% too high, which r²SCAN+rVV10's high enthalpies offset.", "Hypothetical packings were off by 24% in 25 enthalpies and 15% in 6 temperatures, in rev-vdW-DF2. The worst temperature, ZrBr4's, was off by -44%.", "A second DFT program, our DFT code, repeated 44 early crystals' static energies on the same structures. It differed by a mean 1.5% in r²SCAN+rVV10, but was always lower in rev-vdW-DF2: by 4 to 7% for compounds with carbon, and by up to 18% for halides.", "In small crystals, 680 eV (six tested) or finer grids (five) moved the static energies by 0.6% at most. Another 3 Å on the least vacuum and the mesh's least repeat (eleven) moved them by up to 0.3%, or 2% in SbI3. A larger cell for the vibrations moved six crystals' entropies by up to 1.6%, and their lowest optical modes by up to 7%, but in 39 whose first cell had forces of over 0.04 eV/Å it moved the entropy by up to 6%, and in 17 of those a low mode by 10 to 58%. ", "For a random 30 early molecules of over 35 atoms, a longer search of the gas's shapes, from another seed, gained at most 0.6 kJ/mol (0.3% of the static energy). "], "spin": {"net_unpaired_electrons": "0", "about": "No other spin of the crystal's own molecule was calculated."}, "sublimation": [{"change": "Ru(GeCl3)2(CO)4, crystal → Ru(GeCl3)2(CO)4, gas", "static_energy_kJ_per_mol": {"rev-vdW-DF2": 118.0, "r²SCAN-D4": 108.8, "r²SCAN+rVV10": 124.2, "PBE0-D4": 120.9, "range": "15.4 kJ/mol, 13% of their mean size"}, "enthalpy_at_298_K_kJ_per_mol": {"rev-vdW-DF2": 112.2, "r²SCAN-D4": 103.0, "r²SCAN+rVV10": 118.4, "PBE0-D4": 115.1, "range": "15.4 kJ/mol, 14% of their mean size"}, "entropy_at_298_K_and_1_bar_J_per_mol_K": 246, "zero_point_change_kJ_per_mol": -3.3}], "vapour_pressure_over_the_crystal": {"°C": [25, 50, 100, 150], "log10_Pa": {"r²SCAN-D4": [-0.2, 1.2, 3.4, 5.1], "r²SCAN+rVV10": [-2.9, -1.3, 1.3, 3.2], "PBE0-D4": [-2.3, -0.7, 1.7, 3.6]}, "K_at_which_it_is_133_Pa_(1_Torr)": {"rev-vdW-DF2": 373, "r²SCAN-D4": 342, "r²SCAN+rVV10": 394, "PBE0-D4": 383, "range": "52 K, 14% of their mean size"}}, "parts_of_the_first_static_energy_kJ_per_mol": {"parting_the_rigid_molecules_in_rev-vdW-DF2": 120.9, "their_relaxing_in_the_gas_in_rev-vdW-DF2": -2.9, "the_D4_term_of_r²SCAN-D4": 65.9, "the_D4_term_of_PBE0-D4": 124.4}, "in_rev-vdW-DF2": {"mean_bonds_Å": {"measured": {"Ru–C": 1.978, "Ru–Ge": 2.477}, "relaxed_crystal": {"Ru–C": 1.965, "Ru–Ge": 2.514}, "gas": {"Ru–C": 1.959, "Ru–Ge": 2.522}}, "crystal": {"density_g_per_cm3": 2.543, "short_contacts_between_molecules_Å": {"Cl···C": 3.46, "Cl···Cl": 3.54, "O···O": 2.95}, "lowest_optical_modes_at_Γ_cm-1": "27 37 38 38 42 43 50 50 50 53 58 59", "space_group": "P2_1/c", "hall_symbol": "-P 2ybc", "cell_Å_and_degrees": [8.3, 10.08, 11.596, 90.0, 129.768, 90.0], "fractional_sites": "Ru 0.5000 0.0000 0.5000; Ge 0.2661 0.8303 0.4861; Cl 0.9439 0.8354 0.2733; Cl 0.2294 0.8583 0.6556; Cl 0.3656 0.6236 0.5174; O 0.3000 0.2127 0.5686; O 0.1688 0.0436 0.1553; C 0.3718 0.1353 0.5409; C 0.2895 0.0293 0.2825"}, "gas": {"Ru(GeCl3)2(CO)4": {"search": "The learned potential OrbMol-v2 relaxed 32 shaken starts, with any groups turned, and no other isomer tried. DFT relaxed the shape that it has in the crystal's start, and the potential's lowest. They ended within 0.3 kJ/mol.", "ligand_atoms_at_bonding_distance": "Ru has 4 C and 2 Ge", "dipole_D": 0.33, "symmetry_within_0.3_Å_with_its_nearly_free_rotors_taken_as_round": {"symmetry_number": 8}, "lowest_modes_cm-1": "2i 3 38 38 60 73 74 77 79 84 85 87", "structure_Å": "Ru -0.031 0.002 0.036; Ge 1.453 -1.559 1.347; Ge -1.444 1.558 -1.358; Cl 3.266 -0.634 2.121; Cl 2.148 -3.231 0.131; Cl 0.495 -2.478 3.072; Cl -2.530 0.579 -2.971; Cl -2.949 2.660 -0.235; Cl -0.239 3.090 -2.338; O 1.999 -0.148 -2.311; O 1.430 2.494 1.179; O -2.061 0.152 2.382; O -1.530 -2.486 -1.064; C 1.250 -0.092 -1.444; C 0.897 1.571 0.755; C -1.311 0.097 1.516; C -0.976 -1.565 -0.664"}}}, "doubts": ["Some of these results are doubtful; see the notes after them."], "notes_on_the_results": {"doubts": ["Free Ru(GeCl3)2(CO)4 has 2 modes under 15 cm⁻¹ in size. Unless it's only a group's turning, such a mode swings too far in the harmonic model, and each may overstate the pressure two to four times."]}, "run_times": ["r²SCAN single point on a molecule, to choose its spin, in VASP (17 atoms): 50 s on 16 vCPUs (Intel Xeon).", "rev-vdW-DF2 relaxation of a crystal and its cell in VASP (34 atoms): 512 s on 16 vCPUs (AMD EPYC).", "rev-vdW-DF2 force constants of a crystal by finite differences in VASP (68 atoms): 2,900 s on 16 vCPUs (AMD EPYC).", "phonons and free energies from the force constants, in Phonopy (34 atoms): 4 s on 4 vCPUs (Intel Xeon).", "single points on a crystal, up to r²SCAN+rVV10, in VASP (34 atoms): 197 s on 16 vCPUs (AMD EPYC).", "single points on a crystal, up to PBE0, in VASP (34 atoms): 1,427 s on 16 vCPUs (AMD EPYC).", "rev-vdW-DF2 single point on a molecule in its crystal's shape, in VASP (17 atoms): 154 s on 16 vCPUs (Intel Xeon).", "a search of a molecule's shapes, with the learned potential OrbMol-v2 (17 atoms): 38 s on 8 vCPUs (AMD EPYC).", "rev-vdW-DF2 relaxation of a molecule in VASP, 2 runs (17 atoms): 643 to 1,223 s each on 16 vCPUs (AMD EPYC, Intel Xeon).", "rev-vdW-DF2 force constants of a molecule by finite differences in VASP (17 atoms): 2,117 s on 16 vCPUs (AMD EPYC).", "single points on a molecule, up to r²SCAN+rVV10, in VASP (17 atoms): 272 s on 16 vCPUs (AMD EPYC).", "single points on a molecule, up to PBE0, in VASP (17 atoms): 227 s on 16 vCPUs (Intel Xeon)."]}